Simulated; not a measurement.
{"formula": "YAl3(BO3)4", "space_group": "R32", "property": "infrared spectrum", "method": {"name": "r²SCAN, from the harmonic vibrations at Γ and the Born charges", "program": "dft", "known_error": "In our tests of r²SCAN on 200 measured infrared and Raman lines of 41 crystals, half of the frequencies were within 1.6% and nine in ten within 7%, soft ones worst, but no intensity was compared with a measurement."}, "notes": ["By symmetry, the optical modes are 7A1, seen in Raman spectra alone; 12A2, seen in infrared spectra alone; and 19E, seen in both Raman and infrared spectra.", "The lines are at their harmonic, transverse frequencies. Stability away from Γ wasn't calculated. Intensities are areas, averaged over directions and for a mole of the formula as it's written. A relative one has the largest as 100, and is null where symmetry forbids the line. Brackets give the direction of the field that is absorbed. Only the main shares of the kinetic energy are given.", "The remaining notes are on the crystal's structure and ground state.", "The gap in r²SCAN is typically 20 to 30% too narrow, by our tests."], "values": {"infrared_active_lines": 31, "strongest_line_cm-1": 1259, "its_intensity_km_per_mol": 5090, "total_intensity_km_per_mol": 17999, "highest_polar_longitudinal_frequency_cm-1": 1467, "lines": [{"frequency_cm-1": 83, "symmetry": "A2 (∥ c)", "relative_intensity": 2, "raman_active": false, "kinetic_energy": "O 47%, Y 44%"}, {"frequency_cm-1": 122, "symmetry": "E (⊥ c)", "relative_intensity": 5, "raman_active": true, "kinetic_energy": "Y 60%, O 28%"}, {"frequency_cm-1": 220, "symmetry": "A2 (∥ c)", "relative_intensity": 0, "raman_active": false, "kinetic_energy": "O 88%", "motion": "turns BO₃ groups"}, {"frequency_cm-1": 229, "symmetry": "E (⊥ c)", "relative_intensity": 0, "raman_active": true, "kinetic_energy": "O 72%", "motion": "shifts BO₃ groups"}, {"frequency_cm-1": 256, "symmetry": "A2 (∥ c)", "relative_intensity": 0, "raman_active": false, "kinetic_energy": "O 71%, Y 21%"}, {"frequency_cm-1": 261, "symmetry": "E (⊥ c)", "relative_intensity": 0, "raman_active": true, "kinetic_energy": "O 73%, Al 15%"}, {"frequency_cm-1": 262, "symmetry": "A1", "relative_intensity": null, "raman_active": true, "kinetic_energy": "O 60%, Al 25%", "motion": "shifts BO₃ groups"}, {"frequency_cm-1": 298, "symmetry": "A2 (∥ c)", "relative_intensity": 7, "raman_active": false, "kinetic_energy": "O 42%, Al 41%"}, {"frequency_cm-1": 307, "symmetry": "E (⊥ c)", "relative_intensity": 0, "raman_active": true, "kinetic_energy": "O 66%, Al 21%"}, {"frequency_cm-1": 330, "symmetry": "A2 (∥ c)", "relative_intensity": 0, "raman_active": false, "kinetic_energy": "O 70%, Al 18%"}, {"frequency_cm-1": 339, "symmetry": "E (⊥ c)", "relative_intensity": 7, "raman_active": true, "kinetic_energy": "O 85%", "motion": "turns BO₃ groups"}, {"frequency_cm-1": 377, "symmetry": "E (⊥ c)", "relative_intensity": 12, "raman_active": true, "kinetic_energy": "O 66%, Al 29%"}, {"frequency_cm-1": 383, "symmetry": "A2 (∥ c)", "relative_intensity": 12, "raman_active": false, "kinetic_energy": "O 49%, Al 39%"}, {"frequency_cm-1": 391, "symmetry": "A1", "relative_intensity": null, "raman_active": true, "kinetic_energy": "O 64%, Al 35%"}, {"frequency_cm-1": 400, "symmetry": "E (⊥ c)", "relative_intensity": 3, "raman_active": true, "kinetic_energy": "O 60%, Al 24%"}, {"frequency_cm-1": 422, "symmetry": "E (⊥ c)", "relative_intensity": 1, "raman_active": true, "kinetic_energy": "O 81%"}, {"frequency_cm-1": 457, "symmetry": "A2 (∥ c)", "relative_intensity": 6, "raman_active": false, "kinetic_energy": "O 60%, Al 23%, B 16%", "motion": "stretches Al–O"}, {"frequency_cm-1": 482, "symmetry": "E (⊥ c)", "relative_intensity": 0, "raman_active": true, "kinetic_energy": "O 50%, Al 37%", "motion": "stretches Al–O"}, {"frequency_cm-1": 490, "symmetry": "A2 (∥ c)", "relative_intensity": 4, "raman_active": false, "kinetic_energy": "O 55%, Al 30%", "motion": "stretches Al–O"}, {"frequency_cm-1": 493, "symmetry": "E (⊥ c)", "relative_intensity": 69, "raman_active": true, "kinetic_energy": "Al 51%, O 45%", "motion": "stretches Al–O"}, {"frequency_cm-1": 530, "symmetry": "E (⊥ c)", "relative_intensity": 4, "raman_active": true, "kinetic_energy": "O 58%, Al 40%", "motion": "stretches Al–O"}, {"frequency_cm-1": 557, "symmetry": "A1", "relative_intensity": null, "raman_active": true, "kinetic_energy": "O 62%, Al 33%", "motion": "stretches Al–O"}, {"frequency_cm-1": 612, "symmetry": "E (⊥ c)", "relative_intensity": 1, "raman_active": true, "kinetic_energy": "O 80%", "motion": "bends BO₃ groups"}, {"frequency_cm-1": 665, "symmetry": "A2 (∥ c)", "relative_intensity": 2, "raman_active": false, "kinetic_energy": "O 72%, B 23%", "motion": "bends BO₃ groups"}, {"frequency_cm-1": 672, "symmetry": "A1", "relative_intensity": null, "raman_active": true, "kinetic_energy": "O 88%", "motion": "bends BO₃ groups"}, {"frequency_cm-1": 676, "symmetry": "E (⊥ c)", "relative_intensity": 0, "raman_active": true, "kinetic_energy": "O 79%, B 18%", "motion": "bends BO₃ groups"}, {"frequency_cm-1": 680, "symmetry": "A2 (∥ c)", "relative_intensity": 27, "raman_active": false, "kinetic_energy": "B 60%, O 37%", "motion": "bends BO₃ groups"}, {"frequency_cm-1": 707, "symmetry": "E (⊥ c)", "relative_intensity": 2, "raman_active": true, "kinetic_energy": "O 76%, B 21%", "motion": "bends BO₃ groups"}, {"frequency_cm-1": 759, "symmetry": "E (⊥ c)", "relative_intensity": 4, "raman_active": true, "kinetic_energy": "O 50%, B 48%", "motion": "bends BO₃ groups"}, {"frequency_cm-1": 772, "symmetry": "A2 (∥ c)", "relative_intensity": 7, "raman_active": false, "kinetic_energy": "B 66%, O 33%", "motion": "bends BO₃ groups"}, {"frequency_cm-1": 970, "symmetry": "A1", "relative_intensity": null, "raman_active": true, "kinetic_energy": "O 99%", "motion": "stretches B–O symmetrically"}, {"frequency_cm-1": 995, "symmetry": "E (⊥ c)", "relative_intensity": 2, "raman_active": true, "kinetic_energy": "O 98%", "motion": "stretches B–O symmetrically"}, {"frequency_cm-1": 1023, "symmetry": "A1", "relative_intensity": null, "raman_active": true, "kinetic_energy": "O 98%", "motion": "stretches B–O symmetrically"}, {"frequency_cm-1": 1259, "symmetry": "E (⊥ c)", "relative_intensity": 100, "raman_active": true, "kinetic_energy": "B 74%, O 25%", "motion": "stretches B–O antisymmetrically"}, {"frequency_cm-1": 1294, "symmetry": "E (⊥ c)", "relative_intensity": 20, "raman_active": true, "kinetic_energy": "B 68%, O 31%", "motion": "stretches B–O antisymmetrically"}, {"frequency_cm-1": 1304, "symmetry": "A1", "relative_intensity": null, "raman_active": true, "kinetic_energy": "B 71%, O 28%", "motion": "stretches B–O antisymmetrically"}, {"frequency_cm-1": 1335, "symmetry": "A2 (∥ c)", "relative_intensity": 0, "raman_active": false, "kinetic_energy": "B 72%, O 28%", "motion": "stretches B–O antisymmetrically"}, {"frequency_cm-1": 1350, "symmetry": "E (⊥ c)", "relative_intensity": 55, "raman_active": true, "kinetic_energy": "B 72%, O 28%", "motion": "stretches B–O antisymmetrically"}]}, "structure": {"cell": {"a": 9.286, "c": 7.225}, "sites": [["Y", "3a", 0, 0, 0], ["Al", "9d", 0.4442, 0, 0], ["B", "3b", 0, 0, 0.5], ["B", "9e", 0.557, 0, 0.5], ["O", "9e", 0.1488, 0, 0.5], ["O", "9e", 0.4087, 0, 0.5], ["O", "18f", 0.0331, 0.816, 0.1881]], "relaxed_in": "r²SCAN", "starting_structure": "a calculated one from the Materials Project"}, "ground_state": {"method": "r²SCAN", "program": "dft", "energy_above_hull_meV_per_atom": 0, "magnetic_order": "none"}, "notes_on_the_results": {"notes": ["Only a few kinds of bond are examined in naming a mode's motion, so it may also stretch others. The measured lines, matched by symmetry and order, are from Oreshonkov et al. (PMC7040588).", "The Born charges, as means over directions and each element's atoms, are 3.78 for Y, 3.21 for Al, 2.23 for B and −1.86 for O. A line's dipole needn't follow from the mean Born charges, since their principal values run from 1.12 to 2.94 for B and from −2.58 to −1.21 for O."]}, "run_times": {"this_property": ["r²SCAN DFPT Γ-point phonons, permittivity and Born charges with their ground state (20 atoms, 4×4×4 k-mesh, further k-points of its own for the field's response): 20 s on 16 vCPUs (AMD EPYC)."]}}